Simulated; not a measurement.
{"formula": "Rb4MnBr7", "space_group": "C2/m", "property": "orbital make-up of the electronic states", "method": {"name": "r²SCAN+U+rVV10 (U = 1.7 eV on Mn), with Löwdin's projections of the states", "program": "our DFT code", "known_error": "In our tests on eleven compounds of Cr to Ni, VASP's U, which acts on other orbitals than our DFT code's, gave the d states 1 to 9 points more of the valence edge, in one made the lowest empty state another band's, and moved the d states' centre up by up to 0.4 eV and the anion's p down by up to 0.6 in the five where those were compared, while another choice of orbitals often changes a share by 10 to 60% of itself."}, "notes": ["Our DFT code projects the states on free atoms' orbitals, made orthogonal by Löwdin's method, and our own script averages over energy, so counts and shares are approximate.", "A shell's centre is the mean energy of the middle 80% of its filled states, over all its element's atoms, and its marks are the means around their 10% and 90% points. Its count includes its share of the bonds, so a formally empty shell has one too.", "Energies are from the valence-band top, and states are counted down to −12 eV, or −17 for Rb 4p and Br 4p. A shell may have gaps between its marks, so its centre is a mean and needn't be a level. Weight in a distant band can pull a mark far out, and the centre too.", "The U lowers the filled states of the shell that it acts on and raises the empty ones, so these figures depend on its size.", "The shares of the highest filled and the lowest empty state are means over any states that are degenerate with them. Those within 0.3 eV can differ, since a flatter band nearby can outweigh that state.", "The rest of the states lies in shells that aren't named, such as most elements' outer s, or in no orbital, as between the atoms. Most metals' empty p shells aren't projected on, so their neighbours' counts and shares take in part of that weight.", "These states are calculated without spin–orbit coupling, which would split Br 4p and Rb 4p.", "The remaining notes are on the crystal's structure and ground state.", "In our tests on five chlorides and bromides, the gap in r²SCAN with a U was up to 1.5 eV too narrow.", "r²SCAN+U+rVV10 can choose the wrong magnetic order, or give one to a crystal that really has none."], "caution": "The crystal's structure or ground state is in some doubt; see the notes after the results.", "structure": {"cell": {"a": 16.625, "b": 5.481, "c": 11.136, "beta": 121.71}, "sites": [["Rb", "4i", 0.2783, 0, 0.6888], ["Rb", "4i", 0.4259, 0, 0.2313], ["Mn", "2a", 0, 0, 0], ["Br", "2b", 0, 0.5, 0], ["Br", "4i", 0.0697, 0, 0.2579], ["Br", "4i", 0.1636, 0, 0.0322], ["Br", "4i", 0.3585, 0, 0.4626]], "relaxed_in": "r²SCAN+U+rVV10 (U = 1.7 eV on Mn)", "starting_structure": "a calculated one from the Alexandria database"}, "values": {"filled_shells": {"Rb 4p": {"electrons_per_atom": 6.0, "centre_eV": -9.24, "lower_mark_eV": -9.4, "upper_mark_eV": -9.1}, "Mn 3d": {"electrons_per_atom": 5.2, "centre_eV": -3.74, "lower_mark_eV": -4.3, "upper_mark_eV": -1.5}, "Br 4p": {"electrons_per_atom": 5.6, "centre_eV": -1.19, "lower_mark_eV": -3.0, "upper_mark_eV": -0.2}}, "shares_within_0.3_eV_of_the_valence_band_top_percent": {"Br 4p": 97, "Mn 3d": 1, "the rest": 2}, "shares_within_0.3_eV_of_the_conduction_band_bottom_percent": {"Br 4p": 72, "Mn 3d": 25, "the rest": 2}, "shares_of_the_highest_filled_state_percent": {"Br 4p": 98, "the rest": 1}, "shares_of_the_lowest_empty_state_percent": {"Br 4p": 70, "Mn 3d": 26, "the rest": 3}}, "ground_state": {"method": "r²SCAN+U+rVV10", "program": "our DFT code", "energy_above_hull_meV_per_atom": 51, "magnetic_order": "antiferromagnetic"}, "notes_on_the_results": {"notes": ["The highest energy at which Rb 4p holds most of the states is −9.07 eV, and the next band begins 4.70 eV above that.", "The remaining notes are on the crystal's structure and ground state.", "The electrons with a U may settle in several states, and this is the lowest that a search found in this cell."]}, "run_times": {"this_property": ["Our DFT code, r²SCAN+U+rVV10 single point with density of states (24 atoms, 36 k-points, 252-point k-mesh for the density of states, spin-polarised): 4.6 min on 16 vCPUs (Intel Xeon)."]}}